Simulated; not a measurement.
{"formula": "Hf3C2N", "space_group": "Immm", "property": "plasma frequency and Fermi velocity", "method": {"name": "r²SCAN", "program": "The DFT code and BoltzTraP2 26.3.1", "known_error": "In our tests on 28 metals, its plasma frequencies missed the measured ones by 13% in the median and were mostly too high, most of all in the magnets Fe and FeSn, at 1.7 and 2.6 times the measured."}, "notes": ["BoltzTraP2 interpolated the bands from 1173 irreducible k-points. The sums over the Fermi surface are at 300 K, without spin–orbit coupling. The plasma frequency is Drude's, unscreened. All electrons are taken to have one mean free path λ, which isn't calculated. Correlations that make electrons heavier are left out."], "structure": {"cell": {"a": 3.257, "b": 4.599, "c": 9.773}, "sites": [["Hf", "2a", 0, 0, 0], ["Hf", "4i", 0, 0, 0.3316], ["C", "4j", 0.5, 0, 0.167], ["N", "2d", 0.5, 0, 0.5]], "relaxed_in": "r²SCAN", "starting_structure": "a calculated one from the Alexandria database"}, "values": {"plasma_frequency_eV": 5.77, "rms_fermi_velocity_1e5_m_per_s": 9.43, "resistivity_times_mean_free_path_1e-16_ohm_m2": 14.1, "lowest_plasma_frequency_eV": 5.57, "highest_plasma_frequency_eV": 6.11, "resistivity_times_mean_free_path_along_best_axis_1e-16_ohm_m2": 13.0, "resistivity_times_mean_free_path_along_worst_axis_1e-16_ohm_m2": 14.9}, "ground_state": {"method": "r²SCAN", "program": "dft", "energy_above_hull_meV_per_atom": 0, "magnetic_order": "none"}, "notes_on_the_results": {"notes": ["The plasma frequency is 6.11 eV along b, 5.62 along a and 5.57 along c, with a root mean square of 5.77.", "The resistivity times λ is 13.0 × 10⁻¹⁶ Ω m² along b, 14.7 along c and 14.9 along a, with a harmonic mean of 14.1."]}, "run_times": {"this_property": ["r²SCAN single point with band energies, 4 runs (6 atoms, 576 k-points): from 13 s (bands at 159 k-points) to 20 s (bands at 438 k-points) on 4 vCPUs (AMD EPYC), summing to 61 s.", "r²SCAN single point with band energies (6 atoms, 576 k-points, bands at 1,173 k-points): 13 s on 16 vCPUs (AMD EPYC).", "BoltzTraP2, band interpolation and Boltzmann transport, 3 runs (6 atoms, 4 bands): from 8 s (159 irreducible k-points) to 12 s (1,173 irreducible k-points) on 4 vCPUs (AMD EPYC), summing to 28 s.", "Together these used 9.4 vCPU-minutes."]}}